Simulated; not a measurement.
{"formula": "KOCN", "space_group": "Ima2", "property": "relaxed structure and formation energy", "method": {"name": "r²SCAN", "program": "dft", "known_error": "On compounds other than oxides and halides in our tests, it missed measured formation enthalpies by 0.06 eV per atom and volumes by 1.6% on average. Its competing phases and elements may have used any of our builds. Put on one zero, their energies agreed within 0.13 meV per atom in nine of ten, but about one magnetic run in fifty ended in another state."}, "notes": ["A learned potential took the relaxation's first steps, and DFT finished it. No distortion of lower symmetry was looked for, except any that an order of spins or orbitals brings, so the crystal may be unstable against one.", "The hull is built from a list of measured and predicted phases of these elements, in the same method. Most of those were relaxed by a learned potential and then loosely by DFT, which in a few left the potential's cell as it was.", "The formation energy is relative to bcc K, graphite, O₂ molecules and N₂ molecules.", "The relaxed crystal is itself among the listed phases, one from the Materials Project.", "The gap in r²SCAN is typically 20 to 30% too narrow, by our tests."], "values": {"formation_energy_eV_per_atom": -1.085, "energy_above_hull_meV_per_atom": 53, "cohesive_energy_eV_per_atom": 5.11, "band_gap_eV": 5.42, "gap_is_direct": false, "least_direct_gap_eV": 5.52, "density_g_per_cm3": 2.11, "volume_Å3_per_atom": 15.93, "magnetic_order": "none", "dimensions_of_bonding": 3, "is_polar": true, "nearest_neighbours_Å": {"C–N": 1.19, "C–O": 1.22, "K–N": 2.9}, "neighbours": {"K": "4 N (2 at 2.90 and 2 at 2.91 Å) and 4 O (2 at 2.90 and 2 at 2.94 Å) [KN₄O₄ square antiprism]", "C": "1 N at 1.19 Å and 1 O at 1.22 Å (N–C–O 180°)", "O": "1 C at 1.22 Å and 4 K (2 at 2.90 and 2 at 2.94 Å)", "N": "1 C at 1.19 Å and 4 K (2 at 2.90 and 2 at 2.91 Å)"}, "shortest_distances_of_other_pairs_Å": {"K–K": 3.47}, "lowest_mixture_of_other_formulas": [{"formula": "KC2N3", "space_group": "P2_1/c", "share_of_atoms": 0.5, "formation_energy_eV_per_atom": -0.256, "structure_is_from": "the Materials Project"}, {"formula": "K2CO3", "space_group": "P2_1/c", "share_of_atoms": 0.5, "formation_energy_eV_per_atom": -1.914, "structure_is_from": "the Materials Project"}], "energy_above_that_mixture_meV_per_atom": 0}, "structure": {"cell": {"a": 6.936, "b": 6.031, "c": 6.094}, "sites": [["K", "4a", 0, 0, 0], ["C", "4b", 0.25, 0.0028, 0.4948], ["O", "4b", 0.25, 0.6396, 0.1366], ["N", "4b", 0.25, 0.1404, 0.3557]], "relaxed_in": "r²SCAN", "before_relaxation": {"source": "a calculated one from the Materials Project", "space_group": "Ima2", "cell": {"a": 7.157, "b": 6.146, "c": 6.176}, "sites": [["K", "4a", 0, 0, 0], ["C", "4b", 0.25, 0.0029, 0.4959], ["O", "4b", 0.25, 0.6395, 0.1363], ["N", "4b", 0.25, 0.1391, 0.3573]]}}, "notes_on_the_results": {"notes": ["The crystal lies 53 meV per atom above another structure of this formula, one from our own calculations in space group R-3c. That structure has a formation energy of −1.138 eV per atom and 14.2 Å³ per atom, and is listed with 24 atoms in its primitive cell. On its own mesh of k-points, that structure's gap is 5.4 eV in r²SCAN.", "No moments survive from a start with parallel spins.", "The band gap is indirect, from the zone-boundary point k = (1, 0, 0) to Γ. The least direct gap lies at Γ. Here k is in the reciprocal axes of the conventional cell."]}, "run_times": {"relaxation_and_ground_state": ["r²SCAN single point, 2 runs (8 atoms): 4 s (4×4×4 k-mesh, spin-polarised) and 12 s (288 k-points) on 4 vCPUs (AMD EPYC).", "r²SCAN relaxation (8 atoms, 4×4×4 k-mesh, 5 steps): 7 s on 4 vCPUs (Intel Xeon Platinum 8375C).", "r²SCAN single point with band energies, 2 runs (8 atoms, 4×4×4 k-mesh): 4 s (bands at 14 k-points) and 14 s (bands at 95 k-points) on 4 vCPUs.", "Together these used 2.7 vCPU-minutes."]}}